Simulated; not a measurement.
{"property": "how strain changes a hop's barrier", "host": "rutile SnO2", "formula": "SnO2", "defect": "an interstitial Hf", "symbol": "Hf_i", "method": "Plane-wave PAW DFT, in a supercell of 120 sites with one k-point away from Γ, Gaussian smearing of 0.01 eV and no symmetry, at 0 K and without vibrations, dispersion or spin–orbit coupling. The starts are the lowest form and the highest saddle of the lowest path for long-range travel that a search with elastic bands had found in r²SCAN, without strain and with an older build. r²SCAN relaxed the atoms to 0.005 eV/Å without strain, and to 0.01 at each strain of the series. The saddle, to twice those forces, came from a minimum-mode search that tested its curvature and order once but not its ends, and was mostly followed by relaxations across that mode and our own Newton steps along it. HSE06 and PBEsol each moved the atoms again, without strain. Each method has its own lattice and elastic constants, and its cutoff's middle is 570 eV in r²SCAN, 510 eV in HSE06 and 510 eV in PBEsol. Each relaxed cell was searched for lower electronic states. A strained one starts from the unstrained structure and magnetic order, so another form may come lower under strain. Dipoles come from the stress less the perfect supercell's, averaged over the defect's own symmetry. Charged formation energies have Kumagai and Oba's correction, with r²SCAN's static permittivity and its slope in the strain. Their dipoles take the band edge's own slope, in place of the program's estimated offset. A barrier is a plain difference of energies.", "known_error": "This kind missed its check against measurements. The main methods missed five measured migration volumes, all small, by 93% of their mean size on average. Only one was in a host with a gap, germanium, where r²SCAN has the right sign but over twice the size. No saddle's anisotropy was checked. A migration volume can depend on the supercell's size, mostly in oxides and Ge. In r²SCAN a larger supercell changed 13 of 77 migration volumes by over 10% and 0.5 Å³, with a median of 19% among those. Ten of them were among the 32 in oxides, and two among the five in Ge.", "definitions": "Strain and stress are positive in tension. The conventional cell's a lies along x and its b in the plane of x and y, and tensors are listed as xx, yy, zz, yz, xz and xy. The elastic dipole is minus the formation energy's slope in the strain, with the atoms' chemical potentials fixed. The relaxation volume is that energy's slope in the pressure, where 1 Å³ is 6.24 meV/GPa. It's the crystal's change of volume at a fixed number of sites. An atom's listed neighbours are only its nearest, and may leave out bonds that are over about a tenth longer. A charged defect's values depend on where its electrons go, and have the Fermi level tied to the valence band's top unless they name the conduction band. Where a strain splits either edge, dipoles and slopes take its mean. The barrier is the saddle's energy over the lowest form's, which needn't lie beside it, and leaves out the defect's formation. The migration dipole is the saddle's less the mean over the lowest form's orientations, and a positive migration volume means that pressure raises the barrier. Under biaxial strain the crystal is a film on the named plane with a free face, and under uniaxial stress a bar along the named direction with free sides, both by linear elasticity. Slopes are for the printed orientation under each equivalent plane or direction. The series takes at each sign the one that lowers the energy most, as if the defect could turn, and does so for the form and the saddle separately, so it gives the easiest copy of this hop, which needn't be enough for long-range travel. The barrier's slopes hold only while a strain splits the lowest form's orientations by less than kT.", "notes": ["This charge needn't be the stable one at a given Fermi level.", "The series changes the barrier by more than the margin at which the search met another form. No such rival was strained, so at the larger strains this needn't be the barrier to travel.", "Without strain, one such path runs only along one line, or any equivalent one, and the search found none as low that spreads further."], "host_crystal": {"space_group": "P4_2/mnm", "a_b_c_Å": {"r²SCAN": [4.76, 4.76, 3.201], "HSE06": [4.755, 4.755, 3.188], "PBEsol": [4.769, 4.769, 3.212]}, "volume_per_atom_Å3": {"r²SCAN": 12.08, "HSE06": 12.01, "PBEsol": 12.18}, "bulk_modulus_GPa": {"r²SCAN": 203, "HSE06": 206, "PBEsol": 187}, "elastic_constants_in_r²SCAN_GPa": {"C11": 255, "C12": 174, "C13": 152, "C33": 437, "C44": 100, "C66": 205}, "band_gap_eV": {"r²SCAN": 1.78, "HSE06": 2.94, "PBEsol": 0.92}, "gap_under_pressure_meV_per_GPa": {"r²SCAN": 53.5, "HSE06": 55.0, "PBEsol": 53.6}}, "lowest_form": {"charge": 4, "net_spin_μB": 0, "structure_in_r²SCAN": {"point_group_within_0.1_Å": "m", "in_words": "One Hf has 3 O at 1.93 to 1.97 Å, 2 O at 2.34 Å and 2 O at 2.49 to 2.58 Å, and lies 0.66 Å from a site of Sn, which in the perfect crystal has 6 neighbours at a mean 2.06 Å. One Sn lies between the sites, with 6 O at 1.96 to 2.12 Å. The host's other largest moves are Sn by 0.45 Å and O by 0.39 Å.", "nearest_atoms_Å": ["Hf 0.06 -1.48 0.00", "Sn -0.06 1.48 0.00", "O -1.63 -2.40 0.00", "O -1.70 2.57 0.00", "O 1.61 0.47 0.00", "O 0.95 -1.78 -1.74", "O 0.95 -1.78 1.74", "O -0.87 0.15 1.39", "O -0.87 0.15 -1.39", "O 0.74 2.87 -1.39", "O 0.74 2.87 1.39", "O 1.18 -3.81 0.00", "Sn -0.08 4.38 0.00"]}, "Bader_charges_and_volumes_in_r²SCAN": "Hf +2.68 e and 10.3 Å³; Sn +2.50 e and 9.3 Å³; the perfect host's O -1.31 e and 13.2 Å³; the perfect host's Sn +2.63 e and 9.9 Å³", "elastic_dipole_eV": {"r²SCAN": [29.1, 15.6, 18.1, 0.0, 0.0, 0.6], "HSE06": [30.3, 17.2, 18.0, 0.0, 0.0, 0.5], "PBEsol": [26.1, 13.3, 16.7, 0.0, 0.0, 1.2]}, "relaxation_volume_Å3": {"r²SCAN": 17.0, "HSE06": 17.8, "PBEsol": 16.5}, "relaxation_volume_with_the_Fermi_level_at_the_conduction_band_Å3": {"r²SCAN": 51.3, "HSE06": 53.0, "PBEsol": 50.9}}, "saddle": {"charge": 4, "net_spin_μB": 0, "structure_in_r²SCAN": {"point_group_within_0.1_Å": "-4", "in_words": "One Hf lies between the sites, with 4 O at 1.98 Å. The host's other largest moves are Sn by 0.46 Å, Sn by 0.46 Å, Sn by 0.46 Å and Sn by 0.46 Å.", "nearest_atoms_Å": ["Hf 0.00 0.00 0.00", "O -0.94 -1.58 -0.72", "O 1.58 -0.94 0.72", "O -1.58 0.94 0.72", "O 0.94 1.58 -0.72", "Sn -0.01 2.84 0.84", "Sn -2.84 -0.01 -0.84", "Sn 0.01 -2.84 0.84", "Sn 2.84 0.01 -0.84"]}, "Bader_charges_and_volumes_in_r²SCAN": "Hf +2.57 e and 9.8 Å³", "elastic_dipole_eV": {"r²SCAN": [27.1, 27.1, 10.5, 0.0, 0.0, 0.0], "HSE06": [28.9, 28.9, 10.0, 0.0, 0.0, 0.0], "PBEsol": [24.2, 24.2, 9.4, 0.0, 0.0, 0.0]}, "relaxation_volume_Å3": {"r²SCAN": 19.1, "HSE06": 20.0, "PBEsol": 18.7}, "relaxation_volume_with_the_Fermi_level_at_the_conduction_band_Å3": {"r²SCAN": 53.3, "HSE06": 55.3, "PBEsol": 53.0}}, "hop": {"largest_moves_between_its_ends": "Hf by (0.0, 0.0, -1.6) Å", "barrier_eV": {"r²SCAN": 1.18, "HSE06": 1.17, "PBEsol": 1.1}, "migration_dipole_eV": {"r²SCAN": [4.7, 4.7, -7.7, 0.0, 0.0, 0.0], "HSE06": [5.1, 5.1, -8.1, 0.0, 0.0, 0.0], "PBEsol": [4.4, 4.4, -7.4, 0.0, 0.0, 0.0]}, "migration_volume_Å3": {"r²SCAN": 2.0, "HSE06": 2.2, "PBEsol": 2.1}, "slopes_of_the_barrier": {"meV_per_%_of_biaxial_strain": {"(0 0 1)": {"r²SCAN": -148, "HSE06": -156, "PBEsol": -140}}, "meV_per_%_of_strain_under_uniaxial_stress": {"[1 0 0], [0 1 0]": {"r²SCAN": -30, "HSE06": -33, "PBEsol": -27}}}, "classical_rates_with_an_assumed_prefactor_of_1e13_per_s": {"at_400_°C": {"log10_of_hops_per_s": {"r²SCAN": 4.2, "HSE06": 4.3, "PBEsol": 4.8}, "factor_at_1_GPa_of_pressure": {"r²SCAN": 0.81, "HSE06": 0.79, "PBEsol": 0.8}, "range_of_the_methods_in_decades": 0.6}}}, "agreement_of_the_methods": "Each of the defect's volumes and slopes has 3 methods. Of the 7 that aren't close to zero, they agree on every sign, and their range is a median 7% of the largest size.", "series_in_r²SCAN": {"hydrostatic_pressure": {"volume_change_%": [-1.5, 0.0, 1.5], "pressure_GPa": [3.18, 0.0, -2.92], "lowest_form": {"mean_distance_from_Hf_to_its_3_nearest_O_Å": [1.952, 1.956, 1.961]}, "saddle": {"mean_distance_from_Hf_to_its_4_nearest_O_Å": [1.976, 1.978, 1.981]}, "barrier_eV": [1.216, 1.181, 1.141]}, "biaxial_strain_on_(0 0 1)": {"strain_%": [-2.0, -1.0, 0.0, 1.0, 2.0], "stress_GPa": [-6.9, -3.34, 0.0, 3.11, 6.0], "volume_change_per_unit_strain": 1.31, "lowest_form": {"mean_distance_from_Hf_to_its_3_nearest_O_Å": [1.956, 1.956, 1.956, 1.958, 1.961]}, "saddle": {"mean_distance_from_Hf_to_its_4_nearest_O_Å": [1.968, 1.973, 1.978, 1.984, 1.989]}, "barrier_eV": [1.446, 1.323, 1.181, 1.033, 0.894]}, "uniaxial_stress_along_[1 0 0]_unless_another_is_named": {"strain_%": [-1.0, 0.0, 1.0], "stress_GPa": [-1.27, 0.0, 1.29], "volume_change_per_unit_strain": 0.26, "lowest_form": {"direction": ["[0 1 0]", null, "[1 0 0]"], "mean_distance_from_Hf_to_its_3_nearest_O_Å": [1.957, 1.956, 1.957]}, "saddle": {"mean_distance_from_Hf_to_its_4_nearest_O_Å": [1.978, 1.978, 1.98]}, "barrier_eV": [1.326, 1.181, 1.265]}}, "run_times": ["r²SCAN relaxation and search for lower states of the perfect supercell, in the DFT code (120 atoms): 69 s on 8 vCPUs (AMD EPYC).", "r²SCAN relaxation and search for lower states, in the DFT code (121 atoms): 200 s on 8 vCPUs (AMD EPYC 9755).", "r²SCAN relaxations and searches for lower states under strain of the perfect supercell, in the DFT code, 4 runs (120 atoms): 148 to 257 s each on 8 vCPUs (AMD EPYC, Intel Xeon).", "r²SCAN relaxations and searches for lower states under strain, in the DFT code (121 atoms): 1,339 s on 8 vCPUs (AMD EPYC 9755).", "r²SCAN saddle search and search for lower states, in the DFT code (121 atoms): 1,135 s on 8 vCPUs (Intel Xeon).", "r²SCAN saddle searches and searches for lower states under strain, in the DFT code (121 atoms): 2,308 s on 8 vCPUs (Intel Xeon).", "HSE06 relaxation and search for lower states of the perfect supercell, in the DFT code (120 atoms): 27 s on one H200.", "HSE06 relaxation and search for lower states, in the DFT code (121 atoms): 26 s on one H100.", "HSE06 saddle search and search for lower states, in the DFT code (121 atoms): 32 s on one H100.", "PBEsol relaxation and search for lower states of the perfect supercell, in the DFT code (120 atoms): 44 s on 8 vCPUs (AMD EPYC).", "PBEsol relaxation and search for lower states, in the DFT code (121 atoms): 112 s on 8 vCPUs (AMD EPYC 9755).", "PBEsol saddle search and search for lower states, in the DFT code (121 atoms): 76 s on 8 vCPUs (AMD EPYC 9755)."]}